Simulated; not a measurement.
{"formula": "Sc3C2Sb", "space_group": "P6_3/mmc", "property": "magnetic moments under pressure", "method": {"name": "r²SCAN, from cells of slightly less and more volume with the shape and atoms relaxed, at 0 K", "program": "dft", "known_error": "In our tests of r²SCAN on three strongly magnetic metals, the net moment's fall with pressure was within 12% of the measured one in two of them, but three times too small in YFe₂, and in 29 crystals whose d ln m/d ln V was 1 or more, another meta-GGA found no magnetic order in half, and typically differed by a factor of two in the rest."}, "notes": ["The values leave out spin–orbit coupling."], "caution": "The crystal's structure or ground state is in some doubt; see the notes after the results.", "structure": {"cell": {"a": 3.362, "c": 20.321}, "sites": [["Sc", "2a", 0, 0, 0], ["Sc", "4f", "1/3", "2/3", 0.1235], ["C", "4f", "1/3", "2/3", 0.5708], ["Sb", "2b", 0, 0, 0.25]], "relaxed_in": "r²SCAN", "starting_structure": "a calculated one from the Open Quantum Materials Database"}, "values": {"log_moment_slope_with_log_volume": null, "hydrostatic_bulk_modulus_GPa": 96.1}, "ground_state": {"method": "r²SCAN", "program": "dft", "energy_above_hull_meV_per_atom": 64, "magnetic_order": "ferromagnetic", "kind_of_order_is_decided_in_this_method": false}, "notes_on_the_results": {"notes": ["With 2% less and more volume (steps of 0.02 in ln V), and the shape and atoms relaxed, in the same magnetic order, the pressure changes by +2.03 and −1.81 GPa, which is a bulk modulus of 96.1 GPa. Each 1% of volume changes a by 0.28% and c by 0.45%.", "The moments are too weak for a slope, at 0.031 μB per atom. From the squeezed cell to the stretched one, the integral of the spin density's size is 0.039, 0.031 and 0.020 μB per atom.", "The remaining notes are on the crystal's structure and ground state.", "The magnetic order is undecided, since no order with opposed spins was tried. DFT often gives a metal weak moments that the real one lacks, so this one's may not be real."]}, "run_times": {"this_property": ["r²SCAN relaxation in a fixed cell, 5 runs (12 atoms, 675 k-points, spin-polarised): from 11 s (1 step) to 55 s (4 steps) on 16 vCPUs, summing to 2.8 min."]}}